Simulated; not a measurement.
{"formula": "Mg2Rh3Sb2", "space_group": "R3m", "property": "surface energy and work function", "of": {"face": "(1 0 -1 1)", "terminations": ["Sb, with Rh at 0.46 Å, Mg at 0.94 Å, Rh at 1.42 Å, Sb at 1.91 Å and Rh at 2.39 Å beneath it as cut", "Mg, with Rh at 0.48 Å, Sb at 0.96 Å, Rh at 1.45 Å, Mg at 1.93 Å and Rh at 2.40 Å beneath it as cut"]}, "method": {"name": "r²SCAN on a slab", "program": "dft", "known_error": "In our r²SCAN tests, work functions were 0.2 eV too low on average and up to 0.7 (37 faces of 16 crystals), and five elements' mean surface energies within 21% of measurement; compounds' are untested."}, "notes": ["The surface stress is rough: in our test on one face of a metal, it went from 0.8 to 1.9 N/m with the mesh and the thickness.", "The cut breaks 12.4 Mg–Rh (2.63 to 2.79 Å), 12.4 Rh–Sb (2.65 to 2.76 Å), 9.3 Mg–Sb (3.02 to 3.14 Å) and 6.2 Rh–Rh (3.04 to 3.08 Å) bonds per nm², for the two new faces together.", "The slab's two sides differ, so its energy and stress are their means, and any pair of numbers is in the order of the terminations.", "The slab is bare and stoichiometric. A learned potential (PET-OMat) chose its cut and starting positions, from which r²SCAN relaxed it, with its middle held. A reconstruction may have been missed, and no other thickness was tried.", "The values leave out spin–orbit coupling."], "values": {"mean_surface_energy_J_per_m2": 1.28, "work_function_eV": [4.49, 3.61], "mean_tensile_surface_stress_averaged_over_directions_N_per_m": 1.1, "outer_atoms_move_out_from_slab_middle_A": [{"Sb": 0.04}, {"Mg": -0.05}]}, "structure": {"cell": {"a": 4.418, "c": 21.515}, "sites": [["Mg", "3a", 0, 0, 0], ["Mg", "3a", 0, 0, 0.4872], ["Rh", "3a", 0, 0, 0.1246], ["Rh", "3a", 0, 0, 0.6145], ["Rh", "3a", 0, 0, 0.8711], ["Sb", "3a", 0, 0, 0.2481], ["Sb", "3a", 0, 0, 0.7419]], "relaxed_in": "r²SCAN", "starting_structure": "a guess, made by putting other elements into another crystal's structure, and relaxing or resizing it with learned potentials", "slab": {"atoms": 28, "thickness_A": 15.1, "surface_cell": {"a": 4.42, "b": 7.61, "gamma": 106.9}}}, "ground_state": {"method": "r²SCAN", "program": "dft", "energy_above_hull_meV_per_atom": 0, "magnetic_order": "none"}, "notes_on_the_results": {"notes": ["Another cut of this face gives 1.34 J/m², as the mean of its two sides."]}, "run_times": {"this_property": ["The learned potential PET-OMat, first guess at the structure, which DFT may not use (7 atoms): 9 s on 4 vCPUs (AMD EPYC).", "The learned potential PET-OMat, screening and relaxations of candidate slabs, 3 runs (at most 112 atoms): from 48 s (1 face) to 2.1 min (14 faces) on 16 vCPUs, summing to 3.8 min.", "r²SCAN relaxation in a fixed cell, 5 runs (cell with vacuum): from 17 s (14 atoms, 81 k-points, 5 steps) to 1.9 min (56 atoms, 25 k-points, 5 steps) on 16 vCPUs, summing to 5.4 min.", "r²SCAN single point, 4 runs: from 49 s (14 atoms, 169 k-points, cell with vacuum) to 5.9 min (7 atoms, 1,872 k-points) on 4 vCPUs (Intel Xeon), summing to 13 min.", "r²SCAN single point, 6 runs: from 1.8 min (14 atoms, 1,008 k-points) to 5.7 min (56 atoms, 56 k-points, cell with vacuum) on 16 vCPUs (Intel Xeon), summing to 18 min.", "Together these used 8.0 vCPU-hours.", "These runs were for 5 cuts of its faces together."]}}